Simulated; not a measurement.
{"formula": "RbCd(CO3)F", "space_group": "P-6m2", "property": "surface energy and band edges", "of": {"face": "(1 1 -2 0)", "termination": "O, with RbCdCOF at 1.11 Å beneath it as cut"}, "method": {"name": "r²SCAN on a slab", "program": "dft"}, "notes": ["The cut breaks 10.0 Cd–O (2.55 Å), 10.0 Rb–O (2.82 Å) and 5.0 Rb–F (2.94 Å) bonds per nm², for the two new faces together.", "The slab is bare and stoichiometric. A learned potential (PET-OMat) chose its cut and starting positions, from which r²SCAN relaxed it, with its middle held.", "The remaining notes are on the crystal's structure and ground state.", "The gap of an oxide of Zn, Cd, In or tetravalent Sn in r²SCAN is often half the real one."], "caution": "Some of these results are doubtful; see the notes after them.", "structure": {"cell": {"a": 5.086, "c": 4.561}, "sites": [["Rb", "1a", 0, 0, 0], ["Cd", "1d", "1/3", "2/3", 0.5], ["C", "1f", "2/3", "1/3", 0.5], ["O", "3k", 0.8122, 0.1878, 0.5], ["F", "1c", "1/3", "2/3", 0]], "relaxed_in": "r²SCAN", "starting_structure": "a calculated one from the Materials Cloud three-dimensional crystals database, as copied in the data set Massive Atomic Diversity", "slab": {"atoms": 49, "thickness_A": 17.8, "surface_cell": {"a": 4.56, "b": 8.81, "gamma": 90.0}}}, "values": {"surface_energy_J_per_m2": null, "ionisation_energy_eV": null, "electron_affinity_eV": null}, "ground_state": {"method": "r²SCAN", "program": "dft", "energy_above_hull_meV_per_atom": 43, "magnetic_order": "none"}, "notes_on_the_results": {"notes": ["More than 3.5 Å below the face, neighbouring atoms move 0.7 Å against each other as the slab relaxes, so it may no longer be a piece of this crystal. So its figures are unreliable, and none is given as a value.", "The remaining notes are on the crystal's structure and ground state.", "The crystal lies 43 meV per atom above another structure of this formula, a measured one (COD 4003214) in space group P-6c2."], "on_the_method": {"known_error": "None applies, since it gives no value."}}, "run_times": {"this_property": ["The learned potential PET-OMat, first guess at the structure, which DFT may not use (7 atoms): 8 s on 4 vCPUs (AMD EPYC).", "The learned potential PET-OMat, screening and relaxations of candidate slabs, 3 runs (at most 128 atoms): from 1.9 min (1 face) to 13 min (12 faces) on 16 vCPUs (AMD EPYC), summing to 18 min.", "r²SCAN relaxation in a fixed cell, 7 runs (cell with vacuum): from 23 s (35 atoms, 16 k-points, 4 steps) to 96 s (70 atoms, 8 k-points, 9 steps) on 16 vCPUs, summing to 4.8 min.", "r²SCAN relaxation in a fixed cell (21 atoms, 16 k-points, cell with vacuum, 5 steps): 25 s on 4 vCPUs (Intel Xeon).", "r²SCAN single point, 13 runs: from 5 s (7 atoms, 96 k-points) to 65 s (42 atoms, 12 k-points, cell with vacuum) on 4 vCPUs (Intel Xeon), summing to 5.8 min.", "r²SCAN single point, 4 runs (cell with vacuum): from 23 s (42 atoms, 20 k-points) to 45 s (70 atoms, 12 k-points) on 16 vCPUs (Intel Xeon), summing to 2.2 min.", "r²SCAN single point with band energies, 4 runs (cell with vacuum): from 20 s (42 atoms, 20 k-points, bands at 28 k-points) to 2.0 min (70 atoms, 12 k-points, bands at 22 k-points) on 16 vCPUs, summing to 4.0 min.", "r²SCAN single point with band energies, 2 runs (7 atoms, bands at 1 k-point): 5 s (5×5×5 k-mesh) and 5 s (80 k-points) on 4 vCPUs (Intel Xeon).", "HSE06 single point with band energies (7 atoms, 5×5×5 k-mesh, bands at 1 k-point): 7 s on 16 vCPUs (AMD EPYC).", "HSE06 single point, 3 runs (cell with vacuum): from 13 s (21 atoms, 9 k-points) to 92 s (42 atoms, 6 k-points) on 16 vCPUs, summing to 2.0 min.", "Together these used 8.8 vCPU-hours.", "These runs were for 4 cuts of its faces together."]}}